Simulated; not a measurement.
{"formula": "SiC", "crystal": "4H-SiC", "space_group": "P6_3mc", "property": "how much a point defect lowers the lattice thermal conductivity", "of": {"defect": "Mo on Si's site", "site": "2a (0, 0, 0)", "charge": 2, "unpaired_electrons": 0, "guest's_distance_from_that_site_in_r²SCAN_Å": 0.06, "masses_amu": {"Mo": 96.0, "Si": 28.1}, "1e20_per_cm3_as_percent_of_the_atoms": 0.1}, "series": ["Defects on Si's site in 4H-SiC, at a charge of +2, as scatterers of heat", "Mo on Si's site in 4H-SiC, at each charge, as a scatterer of heat", "Mo on Si's site in different crystals, at a charge of +2, as a scatterer of heat"], "method": {"programs": "VASP 6.6.1 for the forces, phono3py 4.13 for three-phonon scattering and the Boltzmann equation, FourPhonon 1.3 for four-phonon scattering, and our own scripts for the sum over the three lowest branches, isotope scattering (by Tamura's formula), relaxations, force constants and T-matrix", "steps": ["The defect's spin and starting structure were taken from a separate search of ours in VASP, among several structures. By that search's energies in r²SCAN, set against HSE06's band edges, this is its stable charge for Fermi levels from 0 to 0.8 eV above the valence-band top, in a gap of 3.14 eV.", "It was relaxed in r²SCAN in supercells of 72 and 256 sites, and from r²SCAN's structure in HSE06 and in PBEsol in 72, each at that method's own lattice constants, in a uniform background charge. Since one k-point can distort a defect in the small supercell, r²SCAN relaxed it there with 3 symmetric ones, and the force that one alone then leaves was taken out of the other two methods' relaxations. Its distances and stretching constants are given for the large supercell in r²SCAN, and for the small one in the other two.", "In each of those, force constants were calculated for the guest and its first neighbours, and for any far-moved or spin-bearing atoms and their neighbours, by moves of ±0.02 Å, with symmetry used for equivalent atoms. In r²SCAN's small supercell that was done for the nearest 18 atoms, out to about the second neighbours, and every method takes the outer ones' part from there. HSE06 and PBEsol take the change from the small supercell to the large one from r²SCAN. Further out, to about 8 Å, the change in the force constants comes from the defect's strain and the pure crystal's third-order constants.", "Each phonon's rate of scattering is the T-matrix's, which holds to all orders for one defect in an endless crystal (after Mingo and others, 2010). It's averaged over the defect's orientations, multiplied by the concentration, and added to the phonon's other rates. A rate that is given for a frequency is a weighted mean over the phonons within about 12% of it, each scaled to it as the fourth power (or within about 20% and as the square, for the pure crystal's). So near a sharp resonance it can be far from the rate at that very frequency. Mass and bonds interfere, so their separate parts don't add up to the whole. A resonance here is a frequency at which one scattering channel's phase shift rises through an odd multiple of π/2, where that channel scatters as strongly as it can. It may be sharp or very broad, and is counted only if the shift goes on by at least 0.1π before it falls back. The shifts are found with the crystal's spectrum smoothed over about 0.2% of its highest frequency, so a resonance that needs a sharper feature of that spectrum, such as a flat band's edge, isn't counted. In 200 tests on coarser grids of frequencies and wavevectors, 96% gave the same result within 3%. In the others the lowest resonance moved by up to 60%, or was found on only one grid.", "The pure crystal was relaxed in each method, at 0 K and with no thermal expansion. HSE06's was relaxed in r²SCAN with the hybrid's change in the forces and stress added, as found in a supercell of 72 atoms.", "Its harmonic force constants come from moving each atom by ±0.02 Å, in r²SCAN in a supercell of 256 atoms. HSE06's and PBEsol's are those, plus the method's own difference from r²SCAN in 72 atoms. Each supercell has one k-point, away from Γ, and a cutoff of 420 eV. The dipoles' long-range part has VASP's Born charges in PBEsol, and the electronic permittivity in r²SCAN from our DFT code. It's multiplied by 1.02 in HSE06 and 0.92 in PBEsol, as fitted to their distant force constants.", "Its third- and fourth-order constants were fitted to the forces in small, randomly shaken supercells, in r²SCAN and in PBEsol. HSE06 has no fit of its own. It takes r²SCAN's, with the third order multiplied by 1.03, the ratio of the two methods' cubic forces in one shaken supercell.", "The conductivity is the lattice's alone, with three-phonon, four-phonon and natural isotope scattering, and is a mean over directions unless one is named. Relaxation times were summed over a mesh of 3,703 wavevectors, except in the three lowest branches, which our own script summed over 6,000 distinct ones that crowd towards Γ. There the three- and four-phonon rates are interpolated, with the three-phonon ones near Γ calculated on meshes two and four times as fine. For longer waves than were calculated, both are taken to fall as the square of the frequency. What the full solution of the Boltzmann equation adds to the relaxation times' result was taken from a mesh of 1,125 wavevectors, and the tunnelling between branches was added."], "known_error": "This method missed our pass mark against measurements at 300 K. For 11 impurities that give few free carriers, r²SCAN's added thermal resistivity is typically off by a factor of 1.6, either way, where the mark was 1.5. The worst three are off by 2.5 to 3, and the conductivity itself typically by 22%. Of 21 pairs of their samples that differ clearly, 15 are in the right order. A twelfth impurity gave no result. It's much worse for dopants that give free carriers. For five in Si, 3C-SiC and GaN, the measured added resistivity is typically four times r²SCAN's, and can be far more, probably because the carriers' own scattering is left out. So these values aren't those of a crystal with that many free carriers. The change in the force constants is cut off beyond the nearest atoms, in every method alike. Against r²SCAN's own forces for a frozen sound wave, on ten dopants, that put the bonds' part of the scattering off by about 10% in the middle of the acoustic band, and by a typical factor of 1.5 (2.7 at worst) at the lowest frequencies tested, either way. Against published calculations of 12 defects, r²SCAN's added resistivity is within 40% for nine. For three shallow dopants it's about two to four times smaller than theirs, which we haven't explained."}, "results": {"r²SCAN": {"mean_conductivity_at_300_K_without_free_carriers_W_per_m_K": {"pure": 412, "1e17 per cm³": 410, "1e18 per cm³": 390, "1e19 per cm³": 304, "1e20 per cm³": 155, "1e21 per cm³": 51.4}, "defects_per_cm3_that_lower_it_by": {"a tenth": 2.2e+18, "half": 4.5e+19}, "with_1e20_defects_per_cm3": {"fall_at_300_K_percent": 62, "added_thermal_resistivity_at_300_K_m_K_per_kW": 4.0, "conductivity_at_300_K_with_part_of_the_scattering_W_per_m_K": {"the change of mass alone": 180, "the change of the bonds alone": 266}, "other_conductivities_W_per_m_K": {"across c, at 300 K": {"pure": 438, "with_defects": 159}, "along c, at 300 K": {"pure": 360, "with_defects": 146}, "at 200 K": {"pure": 898, "with_defects": 244}, "at 400 K": {"pure": 260, "with_defects": 117}, "at 600 K": {"pure": 150, "with_defects": 82.1}, "with boundaries that limit free paths to 20 nm, at 300 K": {"pure": 32.1, "with_defects": 23.9}, "with boundaries that limit free paths to 100 nm, at 300 K": {"pure": 93.8, "with_defects": 47.8}, "with boundaries that limit free paths to 1000 nm, at 300 K": {"pure": 233, "with_defects": 78.7}}, "below_which_half_of_the_heat_is_carried_by_relaxation_times_at_300_K": {"frequency_THz": {"pure": 5.1}, "free_path_nm": {"pure": 700}}, "mean_scattering_rates_of_phonons_at_300_K_per_ns": {"2 THz": {"by_the_defects": 0.77, "by_their_mass_alone": 0.5, "by_their_bonds_alone": 0.22, "in_the_pure_crystal": 1.9}, "3 THz": {"by_the_defects": 5.7, "by_their_mass_alone": 3.5, "by_their_bonds_alone": 1.1, "in_the_pure_crystal": 6.6}, "4 THz": {"by_the_defects": 47, "by_their_mass_alone": 19, "by_their_bonds_alone": 3.4, "in_the_pure_crystal": 6.6}, "6 THz": {"by_the_defects": 310, "by_their_mass_alone": 330, "by_their_bonds_alone": 19, "in_the_pure_crystal": 22}, "8 THz": {"by_the_defects": 110, "by_their_mass_alone": 92, "by_their_bonds_alone": 68, "in_the_pure_crystal": 30}, "12 THz": {"by_the_defects": 92, "by_their_mass_alone": 60, "by_their_bonds_alone": 53, "in_the_pure_crystal": 100}}}, "lowest_resonance": {"frequency_THz": 4.9}, "the_guest's_neighbours": [{"to": "4 C", "distance_Å": 1.96, "stretching_constant_eV_per_Å2": 15.9}], "Si's_neighbours_in_the_pure_crystal": [{"to": "4 C", "distance_Å": 1.88, "stretching_constant_eV_per_Å2": 10.2}], "principal_stiffnesses_against_moving_that_atom_alone_eV_per_Å2": {"Mo": [29.2, 35.3, 35.3], "Si in the pure crystal": [25.7, 26.7, 26.7]}}, "HSE06": {"mean_conductivity_at_300_K_without_free_carriers_W_per_m_K": {"pure": 454, "1e17 per cm³": 450, "1e18 per cm³": 426, "1e19 per cm³": 325, "1e20 per cm³": 163, "1e21 per cm³": 53.3}, "defects_per_cm3_that_lower_it_by": {"a tenth": 1.8e+18, "half": 4e+19}, "with_1e20_defects_per_cm3": {"fall_at_300_K_percent": 64, "added_thermal_resistivity_at_300_K_m_K_per_kW": 3.9, "conductivity_at_300_K_with_part_of_the_scattering_W_per_m_K": {"the change of mass alone": 190, "the change of the bonds alone": 286}, "other_conductivities_W_per_m_K": {"across c, at 300 K": {"pure": 482, "with_defects": 167}, "along c, at 300 K": {"pure": 396, "with_defects": 153}, "at 200 K": {"pure": 973, "with_defects": 252}, "at 400 K": {"pure": 287, "with_defects": 124}, "at 600 K": {"pure": 165, "with_defects": 87.4}, "with boundaries that limit free paths to 20 nm, at 300 K": {"pure": 33.0, "with_defects": 24.7}, "with boundaries that limit free paths to 100 nm, at 300 K": {"pure": 98.2, "with_defects": 49.7}, "with boundaries that limit free paths to 1000 nm, at 300 K": {"pure": 251, "with_defects": 82.0}}, "below_which_half_of_the_heat_is_carried_by_relaxation_times_at_300_K": {"frequency_THz": {"pure": 5.1}, "free_path_nm": {"pure": 820}}, "mean_scattering_rates_of_phonons_at_300_K_per_ns": {"2 THz": {"by_the_defects": 0.78, "by_their_mass_alone": 0.5, "by_their_bonds_alone": 0.22, "in_the_pure_crystal": 1.8}, "3 THz": {"by_the_defects": 5.8, "by_their_mass_alone": 3.5, "by_their_bonds_alone": 1.1, "in_the_pure_crystal": 6.0}, "4 THz": {"by_the_defects": 49, "by_their_mass_alone": 19, "by_their_bonds_alone": 3.5, "in_the_pure_crystal": 5.9}, "6 THz": {"by_the_defects": 300, "by_their_mass_alone": 320, "by_their_bonds_alone": 19, "in_the_pure_crystal": 20}, "8 THz": {"by_the_defects": 110, "by_their_mass_alone": 91, "by_their_bonds_alone": 70, "in_the_pure_crystal": 30}, "12 THz": {"by_the_defects": 91, "by_their_mass_alone": 60, "by_their_bonds_alone": 51, "in_the_pure_crystal": 91}}}, "lowest_resonance": {"frequency_THz": 4.9}, "the_guest's_neighbours": [{"to": "3 C", "distance_Å": 1.94, "stretching_constant_eV_per_Å2": 16.6}, {"to": "1 C", "distance_Å": 1.95, "stretching_constant_eV_per_Å2": 15.7}], "Si's_neighbours_in_the_pure_crystal": [{"to": "4 C", "distance_Å": 1.88, "stretching_constant_eV_per_Å2": 10.7}], "principal_stiffnesses_against_moving_that_atom_alone_eV_per_Å2": {"Mo": [29.9, 36.3, 36.3], "Si in the pure crystal": [26.3, 27.4, 27.4]}}, "PBEsol": {"mean_conductivity_at_300_K_without_free_carriers_W_per_m_K": {"pure": 415, "1e17 per cm³": 411, "1e18 per cm³": 386, "1e19 per cm³": 292, "1e20 per cm³": 146, "1e21 per cm³": 48.4}, "defects_per_cm3_that_lower_it_by": {"a tenth": 1.6e+18, "half": 3.8e+19}, "with_1e20_defects_per_cm3": {"fall_at_300_K_percent": 65, "added_thermal_resistivity_at_300_K_m_K_per_kW": 4.4, "conductivity_at_300_K_with_part_of_the_scattering_W_per_m_K": {"the change of mass alone": 174, "the change of the bonds alone": 250}, "other_conductivities_W_per_m_K": {"across c, at 300 K": {"pure": 440, "with_defects": 150}, "along c, at 300 K": {"pure": 363, "with_defects": 138}, "at 200 K": {"pure": 888, "with_defects": 225}, "at 400 K": {"pure": 262, "with_defects": 111}, "at 600 K": {"pure": 151, "with_defects": 78.4}, "with boundaries that limit free paths to 20 nm, at 300 K": {"pure": 31.6, "with_defects": 23.4}, "with boundaries that limit free paths to 100 nm, at 300 K": {"pure": 92.0, "with_defects": 46.3}, "with boundaries that limit free paths to 1000 nm, at 300 K": {"pure": 230, "with_defects": 75.3}}, "below_which_half_of_the_heat_is_carried_by_relaxation_times_at_300_K": {"frequency_THz": {"pure": 4.9}, "free_path_nm": {"pure": 850}}, "mean_scattering_rates_of_phonons_at_300_K_per_ns": {"2 THz": {"by_the_defects": 0.98, "by_their_mass_alone": 0.59, "by_their_bonds_alone": 0.3, "in_the_pure_crystal": 2.2}, "3 THz": {"by_the_defects": 8.1, "by_their_mass_alone": 4.2, "by_their_bonds_alone": 1.5, "in_the_pure_crystal": 6.0}, "4 THz": {"by_the_defects": 110, "by_their_mass_alone": 25, "by_their_bonds_alone": 5.0, "in_the_pure_crystal": 5.8}, "6 THz": {"by_the_defects": 240, "by_their_mass_alone": 300, "by_their_bonds_alone": 33, "in_the_pure_crystal": 23}, "8 THz": {"by_the_defects": 100, "by_their_mass_alone": 75, "by_their_bonds_alone": 74, "in_the_pure_crystal": 35}, "12 THz": {"by_the_defects": 95, "by_their_mass_alone": 59, "by_their_bonds_alone": 56, "in_the_pure_crystal": 100}}}, "lowest_resonance": {"frequency_THz": 4.5}, "the_guest's_neighbours": [{"to": "4 C", "distance_Å": 1.95, "stretching_constant_eV_per_Å2": 16.0}], "Si's_neighbours_in_the_pure_crystal": [{"to": "4 C", "distance_Å": 1.89, "stretching_constant_eV_per_Å2": 10.3}], "principal_stiffnesses_against_moving_that_atom_alone_eV_per_Å2": {"Mo": [27.9, 34.3, 34.3], "Si in the pure crystal": [24.6, 25.6, 25.6]}}}, "agreement": "At 300 K, 1e20 of these defects per cm³ lower the mean conductivity by 62% in r²SCAN, 64% in HSE06 and 65% in PBEsol. So the methods agree closely on the added resistivity, whose largest value is 1.12 times the smallest. Beside that of the Si that it replaces, the guest's mean stiffness is 26% higher in r²SCAN, 26% higher in HSE06 and 27% higher in PBEsol. In every method the change of mass alone scatters more than that of the bonds. The lowest resonance is at 4.9 THz in r²SCAN, 4.9 THz in HSE06 and 4.5 THz in PBEsol.", "structure": {"host": {"cell_in_Å": {"r²SCAN": {"a": 3.076, "c": 10.071}, "HSE06": {"a": 3.069, "c": 10.048}, "PBEsol": {"a": 3.079, "c": 10.08}}, "sites_in_r²SCAN": [["Si", "2a", 0.0, 0.0, 0.0], ["Si", "2b", 0.3333, 0.6667, 0.25], ["C", "2a", 0.0, 0.0, 0.1874], ["C", "2b", 0.3333, 0.6667, 0.4381]], "starting_structure": "a calculated one from the Alexandria database"}, "the_guest's_place_in_r²SCAN_as_fractions_of_the_cell": [0.0, 0.0, 0.994], "nearby_atoms_in_r²SCAN_in_Å_from_the_guest_with_x_along_a_and_y_in_the_plane_of_a_and_b": [["Mo", 0.0, 0.0, 0.0], ["C", 1.61, 0.93, -0.59], ["C", 0.0, 0.0, 1.96], ["C", -1.62, 0.93, -0.59], ["C", 0.0, -1.87, -0.59], ["C", 0.0, 0.0, -3.07], ["Si", 1.56, 0.9, -2.52], ["Si", -1.56, 0.9, -2.52], ["Si", 0.0, -1.8, -2.52], ["Si", -1.55, 2.72, 0.08], ["Si", 1.58, -2.7, 0.08], ["Si", 3.13, -0.02, 0.08], ["Si", 1.55, 2.72, 0.08], ["Si", -3.13, -0.02, 0.08], ["Si", -1.58, -2.7, 0.08], ["Si", 1.58, -0.91, 2.6], ["Si", -1.58, -0.91, 2.6], ["Si", 0.0, 1.83, 2.6]]}, "notes": {"on all the methods": ["These values are for this defect alone, spread at random, with no clusters or precipitates. The higher concentrations may be far more than the crystal can dissolve.", "A charged defect comes with free carriers or with other defects that balance its charge, and their own scattering is left out, as is any heat that carriers conduct. For a shallow dopant, the free carriers can scatter more than the dopant does.", "The charge's pull on the ions is included only within the supercell. In 16 tests in r²SCAN, carrying it on to 11 Å by Coulomb's law typically raised the added resistivity by about 10% (from −4 to +21%), so it's probably a little low here, unless other charges screen that pull. The rates at the lowest frequencies typically rose by half, and at most nearly threefold, while some others fell. In 56 more tests it moved the lowest resonance by over 10% in about a tenth, and at most by a factor of two.", "Spin–orbit coupling is left out.", "In r²SCAN, the added resistivity at 1e20 per cm³ changes by 3.5% without the finest mesh of wavevectors, by relaxation times, and by 3.7% if the second neighbours' own force constants come from the strain alone.", "In the small supercell, one k-point leaves a force of up to 0.35 eV/Å in r²SCAN on the structure that was relaxed with several. So the defect feels its periodic images strongly there, and the other methods' differences from r²SCAN are less sure.", "The pure crystal's own force constants and scattering rates were calculated once beforehand, in 392 core-hours, which the runs below leave out.", "VASP prints its BRMIX warning once in a charged cell's first, rough run, since that starts from neutral atoms' density. That one is harmless."], "on r²SCAN": ["Left free, it lost some of the symmetry of r²SCAN's structure in the small supercell, but gained only 2 meV by that. The single k-point lacks that symmetry too and is the likely cause, so it was relaxed again with the symmetry held, and that is the structure used."]}, "run_times": ["r²SCAN relaxation in VASP, 3 runs (72 to 256 atoms): 183 to 1,484 s each on 32 vCPUs (AMD EPYC, Intel Xeon).", "r²SCAN relaxation in VASP (72 atoms): 55 s on 16 vCPUs (AMD EPYC).", "r²SCAN force constants in VASP (72 atoms): 1,608 s on 16 vCPUs (AMD EPYC).", "the change in the force constants, and the supercell's stability, 4 runs: 1 to 3 s each on 4 vCPUs (AMD EPYC, Intel Xeon).", "r²SCAN force constants in VASP, 3 runs (256 atoms): 1,821 to 2,500 s each on 32 vCPUs (AMD EPYC, Intel Xeon).", "the T-matrix, and the Boltzmann equation in phono3py, 3 runs: 246 to 369 s each on 16 vCPUs (Intel Xeon).", "the scattering's phase shifts, for any resonances, 3 runs: 77 to 92 s each on 16 vCPUs (AMD EPYC).", "HSE06 relaxation in VASP (72 atoms): 406 s on 16 vCPUs (Intel Xeon).", "HSE06 force constants in VASP (72 atoms): 2,009 s on 16 vCPUs (Intel Xeon).", "PBEsol relaxation in VASP (72 atoms): 71 s on 16 vCPUs (AMD EPYC).", "PBEsol force constants in VASP (72 atoms): 302 s on 16 vCPUs (AMD EPYC)."]}